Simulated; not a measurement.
{"formula": "SrZnF4", "space_group": "P2_1/c", "property": "electric field gradients and quadrupole couplings", "method": {"name": "r²SCAN", "program": "dft", "known_error": "In our tests on 74 crystals, 83 quadrupole couplings of various elements lay typically 10% from the measured ones, and within 25% four times in five, though small ones can be far off."}, "notes": ["The gradients are for atoms at rest. Vzz is the tensor's principal value of largest size. A coupling is the size of eQVzz/h, for the isotope's tabulated quadrupole moment Q (Stone, IAEA, INDC(NDS)-0833, 2021). A site's number counts its element's sites in the structure's order.", "The remaining notes are on the crystal's structure and ground state.", "The gap of a halide in r²SCAN is typically 25 to 35% too narrow, by our tests."], "caution": "Some of these results are doubtful; see the notes after them.", "structure": {"cell": {"a": 7.609, "b": 5.563, "c": 7.981, "beta": 100.82}, "sites": [["Sr", "4e", 0.1692, 0.2307, 0.406], ["Zn", "4e", 0.3352, 0.7255, 0.1999], ["F", "4e", 0.11, 0.5076, 0.1624], ["F", "4e", 0.1568, 0.5081, 0.6364], ["F", "4e", 0.3285, 0.6637, 0.9452], ["F", "4e", 0.4357, 0.101, 0.789]], "relaxed_in": "r²SCAN", "starting_structure": "a calculated one from the Alexandria database"}, "values": {"sites": {"Sr": {"Vzz_1e21_V_per_m2": 5.84, "asymmetry": 0.26, "isotope": "87Sr", "quadrupole_coupling_size_MHz": 43.1, "highest_NQR_line_MHz": 7.14}, "Zn": {"Vzz_1e21_V_per_m2": 1.06, "asymmetry": 0.96, "Vzz_axis": "at 73° to its shortest bond (to F)", "isotope": "67Zn", "quadrupole_coupling_size_MHz": 3.11, "highest_NQR_line_MHz": 0.829}, "F1": {"Vzz_1e21_V_per_m2": 3.61, "asymmetry": 0.16}, "F2": {"Vzz_1e21_V_per_m2": 4.27, "asymmetry": 0.17}, "F3": {"Vzz_1e21_V_per_m2": 8.0, "asymmetry": 0.35}, "F4": {"Vzz_1e21_V_per_m2": 7.16, "asymmetry": 0.59}}}, "ground_state": {"method": "r²SCAN", "program": "dft", "energy_above_hull_meV_per_atom": 16, "magnetic_order": "none"}, "notes_on_the_results": {"notes": ["Where the asymmetry is near 1, Vzz's sign and axis say little."]}, "run_times": {"this_property": ["r²SCAN single point with electric field gradients (24 atoms, 120 k-points): 8 s on 16 vCPUs (AMD EPYC)."]}}